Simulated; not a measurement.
{"formula": "La2Hf2O7", "space_group": "P2_1", "property": "large polarons", "method": {"name": "r²SCAN, by Fröhlich's model and Feynman's solution of it, from the band masses, the Born charges and the vibrations at Γ", "program": "dft", "known_error": "In our tests on six simple semiconductors and halides, the electrons' coupling lay within 20% of the value that follows from measurements in five (listed by Devreese, arXiv:cond-mat/0004497) and was half of it in CuCl (whose measured phonon we took from memory), and holes, edges of d or f bands and compounds of Pb, Bi or Po weren't tested."}, "notes": ["Spin–orbit coupling is left out. Where an edge is made of the levels of Hf, other than s levels, it can change that carrier's mass severalfold, and the other values change with the mass.", "Masses are in electron masses, at the polar phonons' energy from each band edge, and α is the Fröhlich coupling. The model leaves out short-range forces, which can trap a carrier whatever its α.", "Here k is in the reciprocal vectors of the cell that is given.", "The remaining notes are on the crystal's structure and ground state.", "The gap in r²SCAN is typically 20 to 30% too narrow, by our tests."], "structure": {"cell": {"a": 8.038, "b": 5.726, "c": 13.765, "beta": 98.4}, "sites": [["La", "2a", 0.1425, 0, 0.069], ["La", "2a", 0.2278, 0.4459, 0.4052], ["La", "2a", 0.2815, 0.9353, 0.6204], ["La", "2a", 0.3566, 0.441, 0.9014], ["Hf", "2a", 0.0294, 0.4462, 0.6141], ["Hf", "2a", 0.0769, 0.9481, 0.8173], ["Hf", "2a", 0.4163, 0.4544, 0.1792], ["Hf", "2a", 0.4729, 0.9464, 0.3836], ["O", "2a", 0.0165, 0.1322, 0.6816], ["O", "2a", 0.0485, 0.7262, 0.5167], ["O", "2a", 0.0852, 0.2183, 0.9137], ["O", "2a", 0.1184, 0.6634, 0.7219], ["O", "2a", 0.1283, 0.7259, 0.9295], ["O", "2a", 0.1753, 0.3622, 0.1986], ["O", "2a", 0.2245, 0.0196, 0.3953], ["O", "2a", 0.2712, 0.3574, 0.5849], ["O", "2a", 0.3255, 0.0446, 0.802], ["O", "2a", 0.3774, 0.7514, 0.1067], ["O", "2a", 0.4078, 0.2444, 0.0595], ["O", "2a", 0.4293, 0.6257, 0.3206], ["O", "2a", 0.461, 0.7261, 0.5182], ["O", "2a", 0.4924, 0.6596, 0.7255]], "relaxed_in": "r²SCAN", "starting_structure": "a calculated one from the Materials Project"}, "values": {"electron_frohlich_coupling": 7.25, "electron_polaron_binding_meV": null, "electron_polaron_mass_m_e": null, "hole_frohlich_coupling": null, "hole_polaron_binding_meV": null, "hole_polaron_mass_m_e": null, "mean_longitudinal_polar_phonon_meV": 60}, "ground_state": {"method": "r²SCAN", "program": "dft", "energy_above_hull_meV_per_atom": 40, "magnetic_order": "none"}, "notes_on_the_results": {"notes": ["ε∞ is 4.32 and ε₀ is 30.0, and 1/ε∞ − 1/ε₀, as a mean over directions, is 0.198. The longitudinal polar modes that screen most lie between 35 and 87 meV.", "Electrons, at Γ: the conductivity mass is 4.8, and α uses ⟨√m⟩² = 5.3, over 2 bands. Summed over the polar modes, α is 7.25, and with a mean phonon of 59 meV the length √(ħ/2mω) is 3.5 Å. The polaron is bound by 503 meV, and its mass is 170. With the band's anisotropy, the coupling adds to the polaron's mass, to first order, as α = 10.16 would in a round band. The bands' mixing, which is left out, would make the polaron heavier. By direction and band, the masses run from about 1.5 to 70 or more, so one mass stands for them only roughly. The polaron's binding and mass count as no value, since so strongly coupled a carrier may well trap itself and hop, which a large polaron's model doesn't describe. Many carriers would lie further from the edge than the band was followed, so the conductivity mass and the polaron's mass are rough.", "Holes, at a point near k = (0, 0.17, 0): the conductivity mass is 8.4, and α uses ⟨√m⟩² = 6.1. Summed over the polar modes, α is 7.58, and with a mean phonon of 61 meV the length √(ħ/2mω) is 3.2 Å. The polaron is bound by 548 meV, and its mass is 240. With the band's anisotropy, the coupling adds to the polaron's mass, to first order, as α = 8.64 would in a round band. By direction and band, the masses run from about 1.5 to 12 or more, so one mass stands for them only roughly. The polaron's binding and mass are unsure, since so strongly coupled a carrier may well trap itself and hop, which a large polaron's model doesn't describe. Many carriers would lie further from the edge than the band was followed, so the conductivity mass and the polaron's mass are rough. None of these numbers for the holes counts as a value, since in r²SCAN another valley at the zone-boundary point k = (0.5, 0, −0.5), or a flat stretch of the band, lies within 0.05 eV of their edge, and the model leaves that out.", "Each band within 0.12 eV of an edge is calculated out to 0.4 Å⁻¹ from it, and interpolated smoothly between the calculated directions. The conductivity mass is from the carriers' mean squared speed in those bands, by Boltzmann's weights. Their kT is set to two fifths of the phonons' energy, so that a parabolic band's current would be carried at that energy.", "For the coupling and the range of masses, a band is taken as a parabola in each direction, which understates α and the polaron's mass where it flattens further out. Where it doesn't reach the phonons' energy, the parabola is fitted where it comes nearest to that, and is rough. In the coupling, a split-off band counts by its Boltzmann factor at 300 K, or is left out if it's over 0.04 eV away and flat in some direction. A polaron's mass is the conductivity mass times the factor that Feynman's whole solution gives for the ellipsoid that best fits its band.", "The remaining notes are on the crystal's structure and ground state.", "The crystal lies 40 meV per atom above another structure of this formula, one from the Materials Project in space group Fd-3m."]}, "run_times": {"this_property": ["r²SCAN DFPT Γ-point phonons, permittivity and Born charges with their ground state (44 atoms, 18 k-points, further k-points of its own for the field's response): 7.2 min on 16 vCPUs (AMD EPYC).", "r²SCAN single point with band energies, 6 runs (44 atoms, 18 k-points): from 15 s (bands at 1 k-point) to 3.3 min (bands at 197 k-points) on 16 vCPUs (AMD EPYC), summing to 6.7 min.", "Together these used 3.7 vCPU-hours."]}}